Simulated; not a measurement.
{"formula": "La2PrNdO4Se3", "space_group": "Amm2", "property": "band gap", "method": {"name": "HSE06, without phonons or spin–orbit coupling", "program": "our DFT code", "known_error": "In our tests on six semiconductors with 4f electrons in the core, HSE06's gap was narrower than the measured one, mostly an edge of absorption, by 0.35 eV on average and by up to 0.6."}, "notes": ["HSE06's band edges were sought on its k-mesh, at points where the ground state's bands lie at or near their edges, and where its own levels pointed to a narrower gap. So a place that symmetry doesn't fix is usually taken from those bands, and is only rough.", "Real 4f levels can lie within the gap, and absorb light below it.", "Coordinates of k are in the reciprocal axes of the conventional cell.", "The remaining notes are on the crystal's structure and ground state.", "Pr and Nd are calculated as trivalent, with their 4f electrons held in the core, so those moments and levels are left out. Their PAW files are pslibrary's, regenerated with an added f projector that was set by agreement with VASP.", "Pr's filled 4f level can really lie above the anions' bands, and narrow the gap greatly. Pr₂O₃'s measured optical gap is 3.9 eV (quoted by Boust et al., arXiv:2110.00400), while in our test HSE06 gave 5.3 with Pr's 4f shell frozen."], "values": {"band_gap_eV": 2.28, "gap_type": "indirect", "valence_top_at": "near k = (0.5, 0.33, 1)", "conduction_bottom_at": "zone-boundary point k = (0.5, 0, 0)", "least_direct_gap_eV": 2.34, "least_direct_gap_at": "zone-boundary point k = (0.5, 0, 0)"}, "structure": {"cell": {"a": 8.548, "b": 4.074, "c": 13.125}, "sites": [["La", "4c", 0.2381, 0, 0], ["Pr", "2a", 0, 0, 0.3162], ["Nd", "2b", 0.5, 0, 0.3333], ["O", "2a", 0, 0, 0.9041], ["O", "2b", 0.5, 0, 0.9294], ["O", "4c", 0.2453, 0, 0.4041], ["Se", "2a", 0, 0, 0.6298], ["Se", "4c", 0.3548, 0, 0.6758]], "relaxed_in": "r²SCAN", "starting_structure": "a calculated one from the Open Quantum Materials Database"}, "ground_state": {"method": "r²SCAN", "program": "our DFT code", "energy_above_hull_meV_per_atom": 0, "band_gap_eV": 1.86, "magnetic_order_without_4f_moments": "none"}, "run_times": {"this_property": ["Our DFT code, HSE06 single point with band energies (11 atoms, 48 k-points, bands at 1 k-point): 2.0 min on 16 vCPUs (Intel Xeon)."]}}